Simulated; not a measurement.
{"material": "amorphous La₅₀Al₄₀Hf₁₀ oxynitride with 31% N", "nominal_atomic_percent": {"Al": 17.08, "Hf": 4.27, "La": 21.35, "N": 17.76, "O": 39.54}, "how_its_cells_were_made": "The learned potential PET-MAD-S 1.6 cooled 6 melts of about 100 atoms (starting temperature 3800 to 4300 K) at 85 to 94 K/ps, with its pressure corrected to DFT's, to 45% of their starting temperature, and then to 300 K in a few ps. VASP, in r²SCAN+rVV10 without spin, then relaxed each glass's atoms and volume at 0 K. Springs kept the hot anions from pairing. So fast a quench leaves more disorder than a real glass has, and the composition may really crystallise or unmix.", "cell": "Number 3 of 6. One cell's values scatter about the glass's.", "atoms_in_the_cell": {"Al": 16, "Hf": 4, "La": 21, "N": 17, "O": 38}, "structure": {"method": "A learned potential's quench, last relaxed in r²SCAN+rVV10 by our DFT code.", "cubic_cell_side_angstrom": 11.269, "positions_angstrom": {"Al": [[10.65, 6.63, 2.94], [4.66, 1.51, 3.59], [5.03, 6.74, 2.1], [10.61, 0.3, 3.29], [3.78, 9.68, 9.61], [11.22, 5.87, 5.81], [2.57, 1.86, 5.44], [4.01, 10.74, 6.71], [9.29, 2.16, 8.54], [11.03, 9.2, 2.22], [2.12, 0.5, 2.95], [10.26, 8.84, 10.42], [8.56, 9.58, 3.73], [3.9, 6.74, 10.4], [8.4, 10.52, 1.11], [6.14, 3.97, 2.09]], "Hf": [[0.76, 2.98, 2.14], [3.88, 1.78, 8.52], [9.37, 5.89, 8.68], [0.27, 5.79, 11.16]], "La": [[6.01, 7.75, 7.52], [7.44, 0.3, 6.3], [7.68, 1.48, 3.05], [9.62, 8.97, 6.68], [1.41, 7.67, 8.2], [5.96, 3.44, 5.82], [0.83, 0.02, 7.57], [10.27, 2.98, 5.11], [2.48, 8.36, 1.21], [7.44, 10.82, 9.61], [5.53, 9.46, 3.76], [0.69, 3.4, 8.58], [3.25, 3.87, 0.45], [6.41, 3.99, 9.56], [4.66, 0.51, 0.7], [0.8, 0.29, 11.09], [3.01, 5.19, 4.32], [7.89, 7.07, 0.42], [2.1, 8.96, 4.68], [9.26, 2.92, 0.28], [7.89, 6.22, 4.44]], "N": [[0.4, 3.78, 0.23], [5.49, 2.25, 2.1], [3.85, 11.13, 3.01], [0.89, 10.44, 3.07], [10.3, 5.47, 4.26], [11.14, 9.55, 8.97], [7.59, 9.49, 7.72], [9.41, 11.0, 4.61], [3.77, 7.94, 9.02], [9.21, 3.91, 9.07], [3.9, 2.84, 4.68], [10.23, 2.09, 2.63], [2.07, 1.61, 1.45], [7.32, 10.28, 2.54], [9.92, 6.68, 6.89], [2.2, 6.38, 11.19], [8.58, 9.26, 11.08]], "O": [[7.67, 1.58, 8.37], [10.47, 1.81, 7.26], [0.8, 9.27, 6.43], [3.14, 10.69, 8.27], [0.81, 7.69, 2.83], [9.95, 7.06, 10.26], [4.56, 9.24, 6.02], [2.79, 10.17, 11.03], [2.68, 0.05, 5.7], [7.43, 6.3, 9.22], [1.27, 1.77, 4.19], [6.67, 7.1, 2.53], [3.88, 7.51, 3.24], [6.26, 5.82, 6.07], [2.31, 2.19, 7.15], [7.63, 8.66, 4.95], [4.58, 5.15, 10.26], [0.33, 5.66, 9.08], [10.22, 1.43, 9.9], [0.19, 8.91, 0.5], [9.65, 8.27, 3.04], [4.69, 5.03, 2.14], [5.11, 0.72, 7.24], [4.69, 2.25, 10.33], [4.84, 3.4, 7.89], [1.88, 4.57, 2.63], [5.29, 10.41, 10.09], [10.09, 6.09, 1.37], [1.59, 6.7, 5.74], [7.04, 4.18, 3.58], [10.01, 10.69, 1.8], [2.05, 1.67, 9.63], [0.49, 4.28, 6.38], [5.99, 0.77, 4.56], [7.93, 0.88, 0.53], [7.19, 4.29, 0.64], [4.75, 7.5, 0.54], [8.08, 2.46, 5.52]]}}, "density": {"method": "The volume that VASP's r²SCAN+rVV10 gave after the learned potential's quench.", "known_error": "It was 4% from the measured density (root mean square) in 45 oxide glasses and dense films.", "g_per_cm3": 5.7}, "thermal_conductivity": {"method": "Calculated by the harmonic theory of Allen and Feldman, in r²SCAN+rVV10 without spin, by our plane-wave PAW DFT code. That relaxed the cell's atoms again at its volume, to 0.003 eV/Å, and found its force constants by perturbation theory, at 500 eV and Γ. They were interpolated to 4×4×4 wavevectors, with the long-ranged forces of the Born charges. A mode's diffusivity sums its couplings to the others by the heat flux, and we gave that sum's delta function a Gaussian's standard deviation of 1.1 meV, which is four spacings of the lower half of the modes. The modes have Bose–Einstein statistics, and the structure is frozen at every temperature. Anharmonicity, the long free paths of sound waves, any electrons' heat and a film's interfaces are left out.", "known_error": "It usually reads low, and it failed its check on films. For about 55 bulk oxide glasses at room temperature, it gave a median 0.8 of the measured value, and 0.65 to 1.1 for eight in ten. About a quarter of those were measured as diffusivities, which we multiplied by our own heat capacities. For 19 oxide and nitride films the median was 0.8 too, but that range was 0.5 to 1.6, and it predicted the changes between one laboratory's films no better than assuming none. In–Zn and In–Ga–Zn oxides read 0.45 to 0.75, and no oxide of Hf or Zr could be checked. Other temperatures are nearly unchecked, and the cold values can be much lower still, as Si₃N₄'s was at 100 K.", "at_300_k_w_per_m_k": 0.724, "along_x_y_and_z_at_300_k_w_per_m_k": [0.698, 0.746, 0.73], "by_temperature_w_per_m_k": {"100 K": 0.381, "150 K": 0.516, "200 K": 0.611, "250 K": 0.678, "300 K": 0.724, "400 K": 0.782, "500 K": 0.814, "600 K": 0.833}}, "dielectric_response": {"method": "Perturbation theory in r²SCAN+rVV10 by our DFT code, on a shifted 2×2×2 mesh, with the ions' part from the harmonic modes at Γ. One soft mode can dominate that part in a cell.", "known_error": "These weren't themselves checked against measurements. In 356 oxide cells both constants were a median 2% above those of a method in VASP, whose static constant erred by about 25% against measured oxides. That one was 1.6 to 1.8 times too high for five of nine films with much La or Zr, and only 0.4 to 0.6 of the four highest measured constants, those of Nb₂O₅, SrTa₂O₆, LaLuO₃ and a bismuth borate.", "electronic_dielectric_constant": 4.53, "static_dielectric_constant": 21.4, "mean_born_charges_e": {"Al": 2.56, "Hf": 4.07, "La": 4.04, "N": -2.91, "O": -2.44}}, "run_times": ["r²SCAN+rVV10 relaxation, perturbation theory with a field and Allen–Feldman sums in our DFT code (96 atoms): 578 s on 16 vCPUs (AMD EPYC)."]}